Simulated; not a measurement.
{"formula": "BaCd2S3", "space_group": "Cmc2_1", "property": "refractive index and optical absorption", "method": {"name": "r²SCAN+rVV10 by independent particles, moved to HSE06's gap, without excitons, local fields, phonons or spin–orbit coupling", "program": "dft", "known_error": "In our tests on 54 crystals with direct gaps over 1.2 eV, it missed the refractive index measured below the gap by 3% on average, while Abbe numbers were about a quarter too high, and absorption near the edge was often only half the measured."}, "notes": ["The onsets share the error of HSE06's gap. In our tests on 150 semiconductors to which it gave 1 to 4 eV, HSE06 missed the measured gap by 0.3 eV on average, and was up to about 1 eV too narrow in ionic ones.", "The remaining notes are on the crystal's structure and ground state.", "The gap in r²SCAN+rVV10 is typically 20 to 30% too narrow, by our tests."], "values": {"refractive_index_at_long_wavelengths": 2.18, "electronic_permittivity": 4.74, "refractive_index_at_589_nm": 2.3, "refractive_index_at_589_nm_by_polarisation": {"along a": 2.3, "along b": 2.31, "along c": 2.27}, "birefringence_at_long_wavelengths": 0.045, "birefringence_at_589_nm": 0.04, "abbe_number": null, "onset_of_direct_absorption_at_1_per_μm_eV": 2.77, "onset_above_band_gap_eV": 0.08, "onset_of_direct_absorption_at_10_per_μm_eV": 3.71, "direct_absorption_at_589_nm_per_μm": 0, "efficiency_of_an_ideal_solar_cell_0.5_μm_thick_by_direct_absorption_percent": 7.2}, "structure": {"cell": {"a": 13.298, "b": 7.927, "c": 6.662}, "sites": [["Ba", "4a", 0, 0.1931, 0], ["Cd", "8b", 0.1728, 0.3301, 0.4663], ["S", "4a", 0, 0.1968, 0.5183], ["S", "8b", 0.1961, 0.3728, 0.0928]], "relaxed_in": "r²SCAN+rVV10", "starting_structure": "a calculated one from the Alexandria database"}, "ground_state": {"method": "r²SCAN+rVV10", "program": "dft", "energy_above_hull_meV_per_atom": 97, "magnetic_order": "none"}, "notes_on_the_results": {"notes": ["Every transition is moved up by 0.59 eV, which makes the least direct gap 2.69 eV, as in HSE06. That is also its band gap.", "The transition across r²SCAN+rVV10's least direct gap, at Γ, is allowed: its Kane energy 2|p|²/m is 2.03 eV, as a mean over polarisations (0.00 along a, 0.00 along b and 6.1 along c).", "Some polarisation reaches 1 per μm at 2.70 eV, and at 3.11 eV all of them do, a spread of 0.41 eV. By axis, it is first reached at 3.06 eV along a, 3.11 eV along b and 2.70 eV along c.", "Up to 10 eV, the mean ε₂, smoothed by 0.1 eV, has peaks of 6.5 at 5.4 eV and 7.2 at 6.3 eV.", "The mean index rises by 0.1135 from 656 to 486 nm, for an Abbe number of 11.4, which doesn't count, since the crystal absorbs at or near those wavelengths.", "Sunlight (AM1.5G) offers 4.1 mA/cm² above the band gap of 2.69 eV, of which a film 500 nm thick on a mirror, with no reflection at its front, absorbs 3.3. With only the radiative loss of a perfect absorber with that gap, a film's efficiency would be 7.2%."]}, "run_times": {"this_property": ["HSE06 single point with band energies (12 atoms, 36 k-points, bands at 3 k-points): 50 s on 16 vCPUs (Intel Xeon).", "r²SCAN+rVV10 single point with independent-particle optics (12 atoms, 75 k-points, 141 bands, k·p interpolation between the k-points): 1.7 min on 4 vCPUs (Intel Xeon).", "r²SCAN+rVV10 single point with independent-particle optics (12 atoms, 75 k-points, 1 k-point for the optics, 33 empty bands): 56 s on 4 vCPUs (Intel Xeon).", "Together these used 24 vCPU-minutes."]}}